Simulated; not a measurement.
{"step": "Al(EtCp)I2* → Al(EtCp)I* + I*", "abbreviations": {"EtCp": "ethylcyclopentadienyl, C7H9"}, "face": "Ni₂Al₃(10-11)", "about": "Part of a network of reactions for the thermal atomic layer deposition of Ni2Al3 on itself. The slab was cut from the crystal at rev-vdW-DF2's lattice (a = 4.023, c = 4.895 Å), and is 8.5 Å thick, with its lowest 56% of atoms held and Al outermost. In rev-vdW-DF2 it had the lowest surface energy of 27 endings of 9 low-index faces that aren't polar, each in its smallest cell, at chemical potentials midway between those of the film's equilibria with its two neighbouring solids. In rev-vdW-DF2's tests of this slab with Cl, CO and an adatom, a finer k-mesh than the energies' moved an energy of adsorption by up to 0.01 eV (0.9%), a wider cell (where the site was the same) by 0.01 eV (0.9%), and more held layers by 0.04 eV (2.9%), where the percentages are of those energies' mean size.", "method": "Plane-wave PAW DFT in our DFT code. rev-vdW-DF2 made the structures and vibrations, from starts that learned potentials proposed, and r²SCAN+rVV10, optB88-vdW and RPBE are single points on those structures. optB88-vdW is close kin to rev-vdW-DF2, so their agreement shows little, and RPBE has no dispersion, so it binds large fragments too weakly. A star marks what is adsorbed. Each fragment is alone in its cell on a clean face, where a film that grows is crowded and rough. Energies are electronic, with no zero-point energy unless they say so. The slab is Al96Ni48, with its lowest 80 atoms held, in a cell of 1.93 nm² by 27.5 Å, with a dipole correction. Its k-mesh is 2×2 shifted for structures and 3×3 for energies, which are extrapolated from a Gaussian smearing of 0.2 eV. Each energy had a search for lower electronic states. rev-vdW-DF2's also tested for a magnet, and the other methods have spin only where it found one. Wavenumbers are with the slab held still, so by the reduced mass the stretch of a bond to one of its atoms is too low, by up to about half where that atom is much the lighter. Reactants and products are each at their lowest found, and apart, from runs that aren't among those timed here. Free molecules and solids were relaxed in rev-vdW-DF2 too, in cells and meshes of their own, and each method has one cutoff for them and the slab. Atoms count as bonded within 1.22 times the sum of their covalent radii plus 0.1 Å, and hollows of different stacking aren't told apart.", "search": "The learned potential PET-MAD began 18 scans and 40 guesses with the bonds half made, and refined the lowest, which it also tried at 24 other places. Another learned potential climbed from 32 copies of the lowest tops. DFT tried 2 of the lowest paths, and a lower one may exist. Moves between sites and conformers are taken to be faster than the step. One calculator jumped between all these structures, which is the likely cause of any warning on its trajectory's energy.", "known_errors": ["Against 15 barriers of small molecules on Ru, Rh, Ir and NiAl, derived from measurements (three are those of functionals that match molecular beams, one of them RPBE), the mean absolute error was 0.41 eV (46% of the mean size) in rev-vdW-DF2, 0.50 (55%) in r²SCAN+rVV10, 0.35 (39%) in optB88-vdW and 0.16 (18%) in RPBE. On average rev-vdW-DF2 put the 7 from the gas 0.56 eV (77%) too low, the 5 splittings on the surface 0.29 eV (31%) too low and the 3 recombinations 0.28 eV (22%) too high. In rev-vdW-DF2, 29 differences between them of over 0.2 eV (0.87 on average) were 58% off, and 86% had the right sign. So rev-vdW-DF2 missed our pass mark (0.2 eV and 25%, with differences under 50% off and 85% right in sign). RPBE met it. Trends between faces are barely tested. No measured case had a halogen, a precursor or a large ligand, or was on Mo or a silicide.", "In all 26 whole reactions that were checked against tabulated enthalpies (of metal halides, carbonyls and RuO₄), all four methods put the way from the gaseous precursor to the film too far uphill, by a mean 1.6 to 1.9 eV a molecule (47% to 57% of the mean size). Their spread doesn't show this error, and how it's shared among the steps is unknown.", "A random 162 steps were searched again on PET-MAD alone, about three times as hard and from another seed. In rev-vdW-DF2 its top was over 0.1 eV lower (about 14% of a typical barrier) in 24, and that much higher in 11. Only 10 of the lower ones were converged saddles that lead to the products, and those were at most 0.5 eV lower.", "As a test of the program alone, VASP made r²SCAN+rVV10 single points on the same structures for 1099 steps of smaller fragments without spin. Its barriers differed from our DFT code's by a mean 0.004 eV (0.6% of their mean size), and by at most 0.03."], "outcome": "The top is a saddle that was converged on DFT's forces, with a negative curvature along its mode. DFT relaxations from its two sides gave the structures before and after it. Those could stop at 0.05 eV/Å, so either may be a shelf and no true minimum.", "top_above_the_reactants_eV": {"rev-vdW-DF2": 0.03, "r²SCAN+rVV10": 0.06, "optB88-vdW": 0.04, "RPBE": 0.03, "range": "0.03 eV, of values near zero (0.03 eV without RPBE)"}, "top_above_the_free_molecule_eV": {"rev-vdW-DF2": -2.89, "r²SCAN+rVV10": -2.8, "optB88-vdW": -3.0, "RPBE": -1.19, "range": "1.81 eV, 73% of their mean size (0.20 eV without RPBE)", "signs": "agree"}, "reaction_energy_eV": {"rev-vdW-DF2": -0.22, "r²SCAN+rVV10": -0.28, "optB88-vdW": -0.22, "RPBE": -0.44, "range": "0.22 eV, 76% of their mean size (0.06 eV without RPBE)", "signs": "agree"}, "rates": {"about": "By transition-state theory, at kT/h over the highest in free energy of the top and the two sides, with no tunnelling, diffusion or count of equivalent paths. Where two fragments meet, a constant is per site, and is to be multiplied by both coverages. The adsorbate's atoms vibrate harmonically on a rigid slab, with imaginary modes and those under 50 cm⁻¹ raised to that, which understates the entropy of what is loosely bound.", "°C": [200, 300, 400], "forward": {"rev-vdW-DF2_zero_point_change_to_the_top_eV": -0.01, "rev-vdW-DF2_prefactor_over_the_top_at_300_°C_per_s": "1.8e+12", "log10_rate_constant_per_s": {"rev-vdW-DF2": [12.0, 12.0, 12.1], "r²SCAN+rVV10": [11.7, 11.8, 11.9], "optB88-vdW": [12.0, 12.0, 12.1], "RPBE": [12.0, 12.0, 12.1], "range": [0.3, 0.2, 0.2], "range_without_RPBE": [0.3, 0.2, 0.2]}}, "backward": {"rev-vdW-DF2_zero_point_change_to_the_top_eV": -0.01, "rev-vdW-DF2_prefactor_over_the_top_at_300_°C_per_s": "1.1e+12", "log10_rate_constant_per_s": {"rev-vdW-DF2": [9.5, 9.9, 10.2], "r²SCAN+rVV10": [8.5, 9.1, 9.6], "optB88-vdW": [9.4, 9.9, 10.2], "RPBE": [7.1, 7.9, 8.6], "range": [2.4, 2.0, 1.6], "range_without_RPBE": [1.0, 0.8, 0.6]}}, "from_the_gas": {"about": "Of an ideal gas that is trapped at every collision, and then either leaves or takes this step, on 15 sites a nm².", "collisions_per_site_and_s_at_10_Pa": [4200.0, 3800.0, 3500.0], "log10_chance_per_collision": {"rev-vdW-DF2": [0.0, 0.0, 0.0], "r²SCAN+rVV10": [0.0, 0.0, 0.0], "optB88-vdW": [0.0, 0.0, 0.0], "RPBE": [0.0, 0.0, 0.0], "range": [0.0, 0.0, 0.0], "range_without_RPBE": [0.0, 0.0, 0.0]}}}, "in_rev-vdW-DF2": {"apart": {"Al(EtCp)I2*": "Al to 2 Al; C to 1 Al (×3); I to 1 Al (×2)", "Al(EtCp)I*": "Al to 4 Al; C to 1 Al (×2); I to 1 Al", "I*": "I to 2 Al"}, "along_the_path": {"before": {"eV_against_the_top_on_the_structures_mesh": -0.04, "parting_Al1–I19_Å": 2.81, "bonded": "Al to 2 Al; C to 1 Al (×3); I to 1 Al (×2)"}, "top": {"eV_against_the_top_on_the_structures_mesh": 0.0, "parting_Al1–I19_Å": 3.3, "bonded": "Al to 3 Al; C to 1 Al (×3); I to 1 Al (×2)"}, "after": {"eV_against_the_top_on_the_structures_mesh": -0.06, "parting_Al1–I19_Å": 3.94, "bonded": "Al to 4 Al; C to 1 Al (×3); I to 1 Al; I to 2 Al"}}, "at_the_top": {"bonds_to_the_slab_Å": {"Al1–Al(s)": [2.58, 2.78, 3.11], "C12–Al(s)": [2.09], "C14–Al(s)": [2.05], "C16–Al(s)": [2.49], "I18–Al(s)": [3.1], "I19–Al(s)": [2.77]}, "own_bonds_Å": {"C2–C6": 1.53, "C6–C9": 1.49, "Al1–C10": 2.04, "C9–C10": 1.48, "C10–C12": 1.56, "C12–C14": 1.56, "C9–C16": 1.38, "C14–C16": 1.5, "Al1–I18": 2.67}, "bader_charge_e": -2.46, "bader_charges_e": {"Al1": 0.88, "C2": 0.02, "C6": 0.04, "C9": -0.03, "C10": -0.59, "C12": -0.58, "C14": -0.56, "C16": -0.28, "I18": -0.7, "I19": -0.69}, "work_function_eV": {"clean": 3.88, "with_it": 3.95}, "largest_move_of_a_slab_atom_Å": 0.41, "wavenumbers_cm-1": "25i 22 30 41 51 73 83 89 106 119 127 171 191 210 251 260 288 368 401 460 548 570 609 716 740 791 815 861 885 906 937 974 987 994 1042 1055 1106 1160 1183 1194 1243 1254 1345 1362 1383 1443 1447 1503 2857 2870 2876 2921 2929 2958 2990 3015 3036", "structure_Å": "Al1 0.00 0.00 2.09; C2 1.38 4.76 3.78; H3 0.64 5.22 4.45; H4 1.38 5.33 2.83; H5 2.37 4.87 4.23; C6 1.07 3.28 3.53; H7 1.14 2.71 4.47; H8 1.85 2.84 2.88; C9 -0.26 2.99 2.92; C10 -0.86 1.64 2.95; H11 -0.95 1.31 4.00; C12 -2.23 1.76 2.21; H13 -3.04 1.28 2.78; C14 -2.47 3.30 2.04; H15 -3.24 3.69 2.73; C16 -1.14 3.91 2.38; H17 -1.00 4.99 2.50; I18 -1.48 -1.98 3.10; I19 3.24 0.05 2.72; Al(s) 0.45 1.48 -0.22; Al(s) -2.31 1.00 0.26; Al(s) 0.95 -1.22 0.02; Al(s) -3.02 3.79 0.14; Al(s) -0.09 4.12 0.13; Al(s) -1.74 -1.72 0.02; Al(s) 3.83 -0.77 0.14"}}, "notes": ["Whatever has over nine atoms other than H is in a wider cell than the rest. Each energy is taken against its own cell's clean slab.", "No barrier was sought between the gas and its adsorbed state."], "doubts": ["Some of these results are doubtful; see the notes after them."], "notes_on_the_results": {"doubts": ["Al(EtCp)I2* has a ring that lies on the slab, and holds its Al by only one carbon, so it's well on the way to splitting."]}, "run_times": ["a search for a fragment's poses with the learned potential PET-MAD (163 atoms): 1,568 s on 16 vCPUs (AMD EPYC).", "a search for a step's saddles with the learned potential PET-MAD (163 atoms): 1,544 s on 16 vCPUs (Intel Xeon).", "rev-vdW-DF2 search for a saddle and its ends in our DFT code, with the learned potential PET-MAD choosing the steps (163 atoms): 1,332 s on 16 vCPUs (Intel Xeon).", "rev-vdW-DF2 relaxation of a slab in our DFT code (144 atoms): 128 s on 16 vCPUs (Intel Xeon).", "rev-vdW-DF2 single point on a slab in our DFT code, with a search for lower electronic states, 2 runs (144 atoms): 99 to 707 s each on 16 vCPUs (AMD EPYC, Intel Xeon).", "r²SCAN+rVV10 single point on a slab in our DFT code, with a search for lower electronic states, 2 runs (144 to 163 atoms): 380 to 437 s each on 16 vCPUs (Intel Xeon).", "optB88-vdW single point on a slab in our DFT code, with a search for lower electronic states, 2 runs (144 to 163 atoms): 102 to 146 s each on 16 vCPUs (AMD EPYC, Intel Xeon).", "RPBE single point on a slab in our DFT code, with a search for lower electronic states, 2 runs (144 to 163 atoms): 76 to 96 s each on 16 vCPUs (AMD EPYC).", "searches for saddles and their ends with a learned potential, and not DFT (163 atoms): 25 s on one shared H100.", "a run of our DFT code that needed more memory (163 atoms): 577 s on 16 vCPUs (Intel Xeon).", "rev-vdW-DF2 single point on a slab in our DFT code, with a search for lower electronic states (163 atoms): 582 s on 32 vCPUs (AMD EPYC).", "rev-vdW-DF2 force constants of an adsorbate by finite differences in our DFT code, 4 runs (163 atoms): 1,014 to 3,549 s each on 16 vCPUs (Intel Xeon)."]}